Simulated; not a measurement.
{"formula": "Mg2GeS4", "space_group": "Pnma", "property": "point defect", "of": {"defect": "interstitial S"}, "method": {"name": "r²SCAN supercell at one k-point, searched from several starting structures in PBEsol, corrected for its size, and set against HSE06's band edges", "program": "VASP 6.6.1, with our DFT code for the band edges and the permittivity, and pydefect 0.10.1 for the correction", "known_error": "This sort of defect wasn't checked systematically, but donors' levels deeper than 0.1 eV were 0.4 eV from measured ones on average, and anion vacancies' 0.6 eV; formation energies were 0.5 eV off for Schottky and Frenkel pairs, nearly all in halides, and a like calculation of neutral oxygen vacancies was 0.8 eV off."}, "notes": ["Charges from +4 to −2 were calculated, in a supercell of 56 atoms whose images lie 9.6 Å apart. There, at one mean-value k-point, away from Γ, VASP relaxed 23 defect structures with PBEsol, and then, with r²SCAN, the best at each charge that the defect held. A relaxation stops, often at its first step in the second functional, once it is predicted to gain under 4 meV more in the first or 8 meV in the second, and that gain is counted. One that runs out of steps may have up to 50 meV left. The size correction (after Kumagai and Oba) uses a static permittivity of 8.8 to 10.0 by axis.", "The remaining notes are on the crystal's structure and ground state.", "The gap in r²SCAN is typically 20 to 30% too narrow, by our tests."], "caution": "Some of these results are doubtful; see the notes after them.", "values": {"host_band_gap_eV": 3.5, "stable_charges": [2, 1, 0, -2], "transition_levels": [{"charges": "+2/+1", "above_valence_band_eV": 0.76, "below_conduction_band_eV": 2.74}, {"charges": "+1/0", "above_valence_band_eV": 0.8, "below_conduction_band_eV": 2.7}, {"charges": "0/-2", "above_valence_band_eV": 3.13, "below_conduction_band_eV": 0.37}], "formation_energy_with_fermi_level_at_valence_band_top_eV": {"+4": 0.72, "+3": 0.4, "+2": -0.08, "+1": 0.69, "0": 1.48, "-1": 4.71, "-2": 7.74}, "formation_energy_with_fermi_level_in_mid_gap_eV": 1.48, "growth_for_these_energies": {"favours_the_defect": "most", "chemical_potentials_from_elements_at_0_K_eV": {"S": 0.0}, "in_equilibrium_with": ["elemental S"]}, "opposite_growth": {"chemical_potentials_from_elements_at_0_K_eV": {"S": -0.73}, "in_equilibrium_with": ["elemental Ge", "solid MgS from the Materials Project"], "adds_to_formation_energy_eV": 0.74}, "unpaired_electrons": {"+2": 0, "+1": 1, "0": 0, "-2": 0}, "capture_of_a_carrier": {"charge_before": 1, "captures": "electron", "zero_phonon_line_eV": 2.7, "relaxation_energy_eV": 0.59, "mean_phonon_energy_meV": 33, "huang_rhys_factor": 17.8, "classical_barrier_to_nonradiative_capture_eV": 1.87, "emission_peak_if_radiative_eV": 2.1, "emission_width_at_300_K_eV": 0.44}}, "structure": {"cell": {"a": 12.83, "b": 7.463, "c": 6.024}, "sites": [["Mg", "4a", 0, 0, 0], ["Mg", "4c", 0.2307, 0.25, 0.4957], ["Ge", "4c", 0.4107, 0.25, 0.913], ["S", "4c", 0.0685, 0.25, 0.744], ["S", "4c", 0.4075, 0.25, 0.2763], ["S", "8d", 0.167, 0.5179, 0.2492]], "relaxed_in": "r²SCAN", "starting_structure": "a calculated one from the Materials Project"}, "ground_state": {"method": "r²SCAN", "program": "our DFT code", "energy_above_hull_meV_per_atom": 0, "magnetic_order": "none"}, "notes_on_the_results": {"notes": ["Aligned by the mean electrostatic potential, HSE06's valence-band top lies 0.46 eV below r²SCAN's, and its conduction-band bottom 0.24 eV above r²SCAN's, whose gap is 2.80 eV with the supercell's settings. Unless it is said below, a deep level stays put while those edges move, so its depth changes by that edge's shift.", "The level (0/−2) takes more than one electron at once (negative U), and there the charge −1 lies 0.10 eV higher.", "At a charge of −2, it has 1 Ge at 2.25 Å, 1 Mg at 2.51 Å and 2 S at 2.70 Å. At a charge of 0, it has 1 S at 2.02 Å and 1 Mg at 2.44 Å, and one S atom has moved 1.0 Å away from it. At a charge of +1, with one unpaired electron and 68% of the atoms' spin on two S, it has 1 S at 1.98 Å, and one S atom has moved 0.9 Å away from it. At a charge of +2, it has 2 S at 2.05 to 2.10 Å, and 2 S atoms have moved 0.7 to 0.8 Å off their sites.", "At a charge of +4 it or the atoms near it can rearrange, but the best such structure that was found misses being stable by 0.79 eV where it comes nearest: it has 3 S at 1.98 to 2.21 Å.", "At a charge of +1 the defect can capture an electron from the conduction-band bottom, which frees 2.70 eV. The atoms then move, by 2.9 amu^½ Å in mass-weighted distance, and give 0.59 eV to phonons, so the emission peaks at 2.10 eV. Of that relaxation, 0.16 eV is the correction for the cell's size, mostly for the ions' polarisation beyond it. The motion and its forces are only those within the cell. By the forces that set off that motion, the phonons' mean energy is 33 meV, and so the Huang–Rhys factor is 18. That makes the band 0.33 eV wide at half its height in the cold, and 0.44 eV at 300 K. The two states' parabolas cross 1.9 eV up, which is the classical barrier to capture without light. Any error in HSE06's gap passes into these energies. Stiff modes rule the phonons' mean energy, so the Huang–Rhys factor is a lower bound. The electron is taken from its band's edge, though by this method it first traps itself in this crystal, by perhaps 0.16 eV, which would lower the zero-phonon line by as much. In our tests in GaN, this method's emission peaks were 0.15 to 0.9 eV too low.", "With the Fermi level less than 0.04 eV above the valence-band top its energy is below zero, so it would form until it had pushed the Fermi level back.", "The size correction reaches 3.2 eV, so the energy at a charge of +4 and +3 is less sure. The charge +1 is stable by only 0.02 eV, which is within this method's error, so it may not be stable at all. Each charge's spin was chosen at a k-point that splits degenerate levels, and in PBEsol unless another came close there, so a higher one may be the true one. Only its likeliest places were calculated, so a lower one may have been missed. Only the nearest neighbours are listed, so longer bonds may be left out. HSE06 often makes so wide a gap too narrow, by a few tenths of an eV or, in the widest, by over 2 eV, so levels may lie further from one edge or both than is given, and one just inside the true gap may be missed. The edges' error also passes into the formation energies of charged states, and of those with a shallow or localised carrier."]}, "run_times": {"this_property": ["Our DFT code, r²SCAN single point (28 atoms, 18 k-points): 12 s on 4 vCPUs (AMD EPYC).", "Our DFT code, HSE06 single point with band energies (28 atoms, 18 k-points, bands at 1 k-point): 98 s on 32 vCPUs (AMD EPYC).", "Our DFT code, r²SCAN single point with band energies (28 atoms, 32 k-points, bands at 4 k-points): 22 s on 4 vCPUs (AMD EPYC).", "Our DFT code, r²SCAN DFPT Γ-point phonons, permittivity and Born charges with their ground state (28 atoms, 36 k-points, further k-points of its own for the field's response): 2.9 min on 16 vCPUs (AMD EPYC).", "pydefect, finite-size charge corrections, 33 runs: 2 to 4 s each on 4 vCPUs, summing to 77 s.", "Its runs, timed or not, include those on the perfect crystal, and any on an element, but not those behind its hull of competing phases."]}}